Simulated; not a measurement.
{"formula": "La4Ni2N", "space_group": "C2/m", "property": "electric field gradients and quadrupole couplings", "method": {"name": "r²SCAN", "program": "our DFT code", "known_error": "In our tests on 74 crystals, 83 quadrupole couplings of various elements lay typically 10% from the measured ones, and within 25% four times in five, though small ones can be far off."}, "notes": ["The gradients are for atoms at rest. Vzz is the tensor's principal value of largest size. A coupling is the size of eQVzz/h, for the isotope's tabulated quadrupole moment Q (Stone, IAEA, INDC(NDS)-0833, 2021). A site's number counts its element's sites in the structure's order.", "The gradient at Ni is less sure than the known error says. In our repeats of gradients over 0.3 × 10²¹ V/m² that passed our other checks, our DFT code's and VASP's sizes differed by over a quarter at 17 of 48 sites of Ni and 12 of 44 of Ir, against 4% of all others."], "caution": "Some of these results are doubtful; see the notes after them.", "structure": {"cell": {"a": 13.272, "b": 3.78, "c": 7.948, "beta": 124.42}, "sites": [["La", "4i", 0.0931, 0, 0.3908], ["La", "4i", 0.3515, 0, 0.9523], ["Ni", "4i", 0.3927, 0, 0.3289], ["N", "2a", 0, 0, 0]], "relaxed_in": "r²SCAN", "starting_structure": "a calculated one from the Alexandria database"}, "values": {"sites": {"La1": {"Vzz_1e21_V_per_m2": -14.9, "asymmetry": 0.54, "isotope": "139La", "quadrupole_coupling_size_MHz": 74.1, "highest_NQR_line_MHz": 15.4}, "La2": {"Vzz_1e21_V_per_m2": 22.4, "asymmetry": 0.09, "isotope": "139La", "quadrupole_coupling_size_MHz": 111, "highest_NQR_line_MHz": 23.9}, "Ni": {"Vzz_1e21_V_per_m2": -5.95, "asymmetry": 0.98, "isotope": "61Ni", "quadrupole_coupling_size_MHz": 23.3, "highest_NQR_line_MHz": 13.4}, "N": {"Vzz_1e21_V_per_m2": -0.36, "asymmetry": 0.71, "Vzz_axis": "at 80° to its shortest bond (to La)", "isotope": "14N", "quadrupole_coupling_size_MHz": 0.176, "highest_NQR_line_MHz": 0.163}}}, "ground_state": {"method": "r²SCAN", "program": "our DFT code", "energy_above_hull_meV_per_atom": 50, "magnetic_order": "none"}, "notes_on_the_results": {"notes": ["By Löwdin's projections, N's p orbital along the axis of Vzz holds 1.37 electrons, and the two across it 1.36 each on average. These counts move charge from anions to cations, so they compare only between sites with like neighbours, and to about 0.03 electron. In our tests an imbalance of under 0.2 electron followed the gradient poorly.", "At La1, La2 and Ni, a coarser mesh of k-points may change the gradient by up to a quarter, or by 0.04 × 10²¹ V/m² where it is small.", "Where the asymmetry is near 1, Vzz's sign and axis say little."]}, "run_times": {"this_property": ["Our DFT code, r²SCAN single point with electric field gradients, 2 runs (7 atoms): 12 s (1,152 k-points) and 79 s (2,700 k-points) on 16 vCPUs.", "Our DFT code, r²SCAN single point (7 atoms, 640 k-points): 9 s on 16 vCPUs (AMD EPYC).", "Together these used 27 vCPU-minutes."]}}